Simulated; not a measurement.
{"formula": "Zn2P2S6", "space_group": "R-3", "property": "infrared spectrum", "method": {"name": "r²SCAN+rVV10, from the harmonic vibrations at Γ and the Born charges, with the response to a field in r²SCAN", "program": "dft", "known_error": "In our tests of r²SCAN on 200 measured infrared and Raman lines of 41 crystals, half of the frequencies were within 1.6% and nine in ten within 7%, soft ones worst, but no intensity was compared with a measurement."}, "notes": ["By symmetry, the optical modes are 5Ag + 5Eg, seen in Raman spectra alone; and 4Au + 4Eu, seen in infrared spectra alone.", "Only a few kinds of bond are examined in naming a mode's motion, so it may also stretch others.", "The lines are at their harmonic, transverse frequencies. Stability away from Γ wasn't calculated. Intensities are areas, averaged over directions and for a mole of the formula as it's written. A relative one has the largest as 100, and is null where symmetry forbids the line. Brackets give the direction of the field that is absorbed. Only the main shares of the kinetic energy are given.", "The remaining notes are on the crystal's structure and ground state.", "The gap in r²SCAN+rVV10 is typically 20 to 30% too narrow, by our tests."], "structure": {"cell": {"a": 5.946, "c": 19.301}, "sites": [["Zn", "6c", 0, 0, 0.167], ["P", "6c", 0, 0, 0.4431], ["S", "18f", 0.0009, 0.3315, 0.5827]], "relaxed_in": "r²SCAN+rVV10", "starting_structure": "a calculated one from the Open Quantum Materials Database"}, "values": {"infrared_active_lines": 8, "strongest_line_cm-1": 563, "its_intensity_km_per_mol": 2030, "total_intensity_km_per_mol": 3464, "highest_polar_longitudinal_frequency_cm-1": 598, "lines": [{"frequency_cm-1": 58, "symmetry": "Ag", "relative_intensity": null, "raman_active": true, "kinetic_energy": "Zn 87%"}, {"frequency_cm-1": 88, "symmetry": "Eg", "relative_intensity": null, "raman_active": true, "kinetic_energy": "S 54%, Zn 40%", "motion": "turns P₂S₆ groups"}, {"frequency_cm-1": 112, "symmetry": "Eu (⊥ c)", "relative_intensity": 44, "raman_active": false, "kinetic_energy": "Zn 65%, S 27%", "motion": "stretches Zn–S"}, {"frequency_cm-1": 131, "symmetry": "Eg", "relative_intensity": null, "raman_active": true, "kinetic_energy": "Zn 58%, S 40%", "motion": "stretches Zn–S"}, {"frequency_cm-1": 135, "symmetry": "Au (∥ c)", "relative_intensity": 1, "raman_active": false, "kinetic_energy": "Zn 54%, P 36%", "motion": "stretches Zn–S"}, {"frequency_cm-1": 177, "symmetry": "Eu (⊥ c)", "relative_intensity": 7, "raman_active": false, "kinetic_energy": "S 96%", "motion": "bends P₂S₆ groups"}, {"frequency_cm-1": 194, "symmetry": "Ag", "relative_intensity": null, "raman_active": true, "kinetic_energy": "S 87%", "motion": "turns P₂S₆ groups"}, {"frequency_cm-1": 208, "symmetry": "Au (∥ c)", "relative_intensity": 0, "raman_active": false, "kinetic_energy": "S 100%", "motion": "bends P₂S₆ groups"}, {"frequency_cm-1": 226, "symmetry": "Eg", "relative_intensity": null, "raman_active": true, "kinetic_energy": "S 87%", "motion": "bends P₂S₆ groups"}, {"frequency_cm-1": 256, "symmetry": "Eu (⊥ c)", "relative_intensity": 12, "raman_active": false, "kinetic_energy": "S 87%", "motion": "bends P₂S₆ groups"}, {"frequency_cm-1": 257, "symmetry": "Ag", "relative_intensity": null, "raman_active": true, "kinetic_energy": "S 97%", "motion": "bends P₂S₆ groups"}, {"frequency_cm-1": 279, "symmetry": "Eg", "relative_intensity": null, "raman_active": true, "kinetic_energy": "S 82%, P 17%", "motion": "bends P₂S₆ groups"}, {"frequency_cm-1": 304, "symmetry": "Au (∥ c)", "relative_intensity": 5, "raman_active": false, "kinetic_energy": "S 66%, P 23%", "motion": "bends P₂S₆ groups"}, {"frequency_cm-1": 385, "symmetry": "Ag", "relative_intensity": null, "raman_active": true, "kinetic_energy": "S 82%, P 18%", "motion": "stretches P–P"}, {"frequency_cm-1": 450, "symmetry": "Au (∥ c)", "relative_intensity": 2, "raman_active": false, "kinetic_energy": "S 74%, P 25%", "motion": "stretches P–S symmetrically"}, {"frequency_cm-1": 563, "symmetry": "Eg", "relative_intensity": null, "raman_active": true, "kinetic_energy": "P 62%, S 38%", "motion": "stretches P–S antisymmetrically"}, {"frequency_cm-1": 563, "symmetry": "Eu (⊥ c)", "relative_intensity": 100, "raman_active": false, "kinetic_energy": "P 60%, S 39%", "motion": "stretches P–S antisymmetrically"}, {"frequency_cm-1": 564, "symmetry": "Ag", "relative_intensity": null, "raman_active": true, "kinetic_energy": "P 79%, S 21%", "motion": "stretches P–S symmetrically"}]}, "ground_state": {"method": "r²SCAN+rVV10", "program": "dft", "energy_above_hull_meV_per_atom": 0, "magnetic_order": "none"}, "notes_on_the_results": {"notes": ["The Born charges, as means over directions and each element's atoms, are 2.45 for Zn, 2.25 for P and −1.57 for S. A line's dipole needn't follow from the mean Born charges, since their principal values run from 1.39 to 2.98 for Zn, from 0.64 to 3.06 for P and from −2.56 to −0.67 for S."]}, "run_times": {"this_property": ["r²SCAN+rVV10 finite-difference Γ-point phonons with their ground state (10 atoms, 81 k-points): 48 s on 16 vCPUs (Intel Xeon).", "r²SCAN DFPT permittivity and Born charges with their ground state (10 atoms, 81 k-points, further k-points of its own for the field's response): 11 s on 16 vCPUs (AMD EPYC).", "Together these used 16 vCPU-minutes."]}}